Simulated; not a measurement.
{"material": "ZrIr₃ on ZnO(0001)", "family": "contacts to zinc oxide and gallium oxide", "design": {"semiconductor": "ZnO", "face": "(0001)", "contact": "ZrIr3"}, "name": "ZrIr₃ on ZnO(0001)", "semiconductor": "ZnO", "semiconductor_face": "(0001)", "contact": "ZrIr3", "contact_structure": "relaxed from COD 1523584", "contact_space_group": "Pm-3m", "spin": "none, so any magnetic order is left out", "terminating_element": null, "segregated_element": null, "method": "Periodic cells of alternating semiconductor and contact, each with two interfaces and its own orientation of the contact, which takes the strain. The learned potential PET-MAD chose each cell's endings and arrangement. Our DFT code then relaxed all but the semiconductor's middle in r²SCAN (PAW, 480 eV). A barrier joins r²SCAN's Fermi level to the bulk's HSE06 band edges through the electrostatic potential in that middle, with spin–orbit coupling in the valence edge. It is the named face's, and the interface energy is the mean of that face's and the opposite one's. The interface energy is against the bulk semiconductor and the strained contact, whose strain energy is the learned potential's, at the chemical potentials given, which are in the middle of any range that is left free, and against the pure element for any added atoms. That with no reservoir has each cell at the potentials that favour it least, of those that the two crystals allow. A relaxation has settled once its forces are under 0.12 eV/Å and the next step promises under 0.03 eV, or once they are under 0.35 eV/Å and two steps have gained under 0.03 eV.", "check_against_measurements": {"summary": "This method failed its comparison with measurements on such contacts. Against published electron barriers of 28 contacts on ZnO and β-Ga₂O₃, it was 0.57 eV off (root mean square), and 0.28 eV too low on average. The difference between two contacts was 0.75 eV off, which is worse than the 0.25 eV of predicting none, as it makes barriers vary with the metal far more than measured ones do. Compounds and interface energies are unchecked. That comparison came before the search was made to favour stoichiometric faces, and a rerun of most of its cases was still worse than predicting none. The calculated gaps of ZnO and β-Ga₂O₃ are only 2.50 and 4.19 eV, against a measured 3.35 (as quoted in Allen's thesis, University of Canterbury, 2008) and 4.88 (as quoted by Mock et al., Physical Review B 96, 245205, 2017), so hole barriers are probably too low. So these values are this method's, and aren't known to be a real contact's.", "properties": {}}, "notes": ["on this polar face the barrier is rough, as the potential's slope in the semiconductor's middle is followed in a straight line to the face", "every interface is clean and at 0 K; the search lets the outer 3 to 4 Å of each crystal mix, which for a reactive metal can take up most or all of the contact, as that may be only 11 Å thick", "the search is short and can miss the lowest arrangement, and the barriers have no image lowering or band bending", "the k-mesh is shifted to leave out the zone's centre, so states at a band's very edge aren't sampled; a negative barrier means that the Fermi level lies in the band, and its size is rough", "VASP supplied the band edges' small steps from the k-mesh to the true extrema, and the spin–orbit shift", "in choosing the cells, any more or less O than a stoichiometric face has was priced at whichever end of the semiconductor's range of chemical potentials favours it least", "the search could add or remove outer atoms, so the element that meets the contact needn't be the one that usually ends this face"], "caution": "Some of these results are doubtful; see the notes after them.", "electron_barrier_eV": -1.15, "hole_barrier_eV": 3.65, "hse06_band_gap_eV": 2.5, "interface_energy_J_per_m2": -0.85, "interface_energy_with_no_reservoir_J_per_m2": 2.13, "values_are": "means over the cells", "cells_without_a_result": 0, "barrier_standard_error_eV": 1.05, "barrier_standard_error_is": "from these cells' scatter", "chemical_potentials_against_the_elements_eV": {"Zn": -1.64, "O": -1.64, "Zr": -1.61, "Ir": -0.54}, "cells": [{"contact_face": "(100)", "contact_strains_percent": [0.3, -3.5], "area_angstrom2": 45.4, "formula": "Ir26O51Zn45Zr13", "electron_barrier_eV": -0.11, "hole_barrier_eV": 2.6, "interface_energy_J_per_m2": -1.49, "rough_electron_barrier_at_the_opposite_face_eV": 0.35, "k_mesh": [6, 4, 1], "largest_force_eV_per_angstrom": 0.116, "relaxation_settled": true, "thickest_mixed_layer_angstrom": 2.8, "contact_atoms": 39, "contact_atoms_over_3.6_angstrom_from_the_semiconductors": 19, "structure_from_the_learned_potential": {"lattice_angstrom": [[0.0, 5.61, 0.0], [-8.097, -2.805, 0.0], [-0.364, -2.007, 38.393]], "species": ["Ir", "Ir", "Ir", "Ir", "Ir", "Ir", "Ir", "Zr", "Zr", "Zr", "Ir", "O", "O", "O", "O", "O", "Zn", "Zn", "Zn", "Zn", "Zn", "O", "O", "O", "O", "O", "Zn", "Zn", "Zn", "Zn", "Zn", "O", "O", "O", "O", "O", "Zn", "Zn", "Zn", "Zn", "Zn", "O", "O", "O", "O", "O", "Zn", "Zn", "Zn", "Zn", "Zn", "O", "O", "O", "O", "O", "Zn", "Zn", "Zn", "Zn", "Zn", "O", "O", "O", "O", "O", "Zn", "Zn", "Zn", "Zn", "Zn", "O", "O", "O", "O", "O", "Zn", "Zn", "Zn", "Zn", "Zn", "Zn", "O", "O", "Zn", "Zn", "O", "O", "O", "Zn", "Zn", "Zn", "O", "Zn", "O", "O", "O", "Zn", "Zn", "O", "Zr", "Zn", "O", "O", "O", "O", "O", "O", "Zr", "Zr", "Zr", "Ir", "Ir", "Ir", "Ir", "Ir", "Ir", "Zr", "Zr", "Zr", "Ir", "Ir", "Ir", "Ir", "Ir", "Ir", "Ir", "Ir", "Ir", "Zr", "Zr", "Zr", "Ir", "Ir", "Ir"], "cartesian_positions_angstrom": [[-0.434, 4.234, -14.691], [-3.13, 4.245, -14.689], [-0.455, 1.512, -14.611], [-3.108, 1.502, -14.602], [-5.816, -1.35, -14.532], [-5.813, 1.473, -14.524], [-7.043, 0.049, -12.663], [-1.779, 3.001, -12.576], [-7.615, 2.835, -12.573], [-3.87, 0.028, -12.471], [-4.622, 2.839, -12.41], [-1.711, -0.572, -12.216], [-6.473, 0.017, -10.696], [-1.633, 2.774, -10.522], [-7.908, 2.85, -10.523], [-3.448, 0.064, -10.446], [-6.117, 1.938, -10.181], [-4.922, -1.29, -10.135], [-3.477, 2.045, -10.117], [-1.625, 4.817, -10.074], [-8.073, -0.877, -9.955], [-6.415, 1.853, -8.211], [-4.896, -0.99, -8.19], [-3.269, 1.908, -8.164], [-1.614, 4.702, -8.125], [-8.092, -0.925, -8.032], [-3.28, 0.013, -7.582], [-8.045, 2.771, -7.524], [-1.65, 2.821, -7.503], [-6.447, 0.014, -7.496], [-4.866, 2.8, -7.434], [-6.468, 0.005, -5.533], [-3.247, 0.004, -5.589], [-4.859, 2.806, -5.498], [0.006, -0.008, -5.547], [-1.627, 2.809, -5.531], [-0.001, 1.867, -4.915], [-4.847, -0.922, -4.895], [-6.488, 1.866, -4.887], [-1.63, 4.685, -4.915], [-3.23, 1.854, -4.899], [0.0, 1.87, -2.929], [-4.858, -0.935, -2.929], [-6.478, 1.87, -2.929], [-1.619, 4.675, -2.929], [-3.239, 1.87, -2.929], [-6.478, 0.0, -2.296], [-3.239, 0.0, -2.296], [-4.858, 2.805, -2.296], [0.0, 0.0, -2.296], [-1.619, 2.805, -2.296], [-6.478, 0.0, -0.316], [-3.239, 0.0, -0.316], [-4.858, 2.805, -0.316], [0.0, 0.0, -0.316], [-1.619, 2.805, -0.316], [0.0, 1.87, 0.316], [-4.858, -0.935, 0.316], [-6.478, 1.87, 0.316], [-1.619, 4.675, 0.316], [-3.239, 1.87, 0.316], [0.0, 1.87, 2.296], [-4.858, -0.935, 2.296], [-6.478, 1.87, 2.296], [-1.619, 4.675, 2.296], [-3.239, 1.87, 2.296], [-6.478, 0.0, 2.929], [-3.239, 0.0, 2.929], [-4.858, 2.805, 2.929], [0.0, 0.0, 2.929], [-1.619, 2.805, 2.929], [-6.457, -0.008, 4.908], [-3.257, 0.005, 4.92], [-4.859, 2.803, 4.921], [-0.001, -0.002, 4.907], [-1.628, 2.81, 4.925], [0.013, 1.874, 5.49], [-4.858, -0.95, 5.559], [-6.48, 1.859, 5.513], [-1.63, 4.694, 5.508], [-3.248, 1.867, 5.541], [-4.908, 2.743, 8.156], [-1.639, 4.732, 7.505], [-8.067, -0.909, 7.472], [-1.582, 2.843, 7.982], [0.009, 0.033, 8.076], [-3.233, 1.864, 7.552], [-6.512, 1.836, 7.495], [-4.853, -0.994, 7.56], [-3.274, -0.014, 8.16], [-6.459, -0.004, 8.169], [-6.512, 2.736, 10.976], [-1.534, 2.994, 9.999], [-3.093, 2.117, 10.486], [-8.148, -2.612, 10.051], [-6.425, -0.234, 10.112], [-3.241, 0.055, 10.196], [-0.063, 2.024, 10.808], [-1.573, 4.798, 10.701], [-4.942, 2.161, 10.072], [-4.971, 0.178, 11.434], [-7.446, 3.76, 14.18], [-0.988, 4.889, 12.58], [-0.576, 1.99, 12.768], [-3.65, -0.708, 12.933], [-5.982, -1.506, 12.348], [-3.484, 1.873, 12.47], [-6.181, 1.418, 12.584], [-4.604, 3.21, 13.58], [-2.181, 0.661, 13.595], [-7.87, 0.899, 13.678], [-6.16, 2.233, 15.782], [-0.828, 5.074, 15.816], [-0.853, 2.294, 15.86], [-3.507, 5.025, 15.851], [-3.464, 2.197, 15.843], [-6.148, -0.461, 15.828], [-2.148, 0.852, 17.857], [-7.537, 0.875, 17.792], [-4.863, 3.656, 17.804], [-2.157, 3.681, 17.792], [-7.537, 3.687, 17.742], [-4.84, 0.869, 17.792], [-0.784, 2.282, 19.787], [-6.194, 2.271, 19.795], [-3.508, 5.06, 19.798], [-3.504, 2.281, 19.802], [-0.782, 5.065, 19.787], [-6.195, -0.534, 19.799], [-2.146, 0.853, 21.71], [-7.521, 0.879, 21.825], [-4.872, 3.686, 21.819], [-2.148, 3.667, 21.827], [-7.534, 3.671, 21.802], [-4.858, 0.867, 21.813]]}, "structure_relaxed_in_r2scan": {"lattice_angstrom": [[0.0, 5.61, 0.0], [-8.097, -2.805, 0.0], [-0.364, -2.015, 38.414]], "species": ["Ir", "Ir", "Ir", "Ir", "Ir", "Ir", "Ir", "Zr", "Zr", "Zr", "Ir", "O", "O", "O", "O", "O", "Zn", "Zn", "Zn", "Zn", "Zn", "O", "O", "O", "O", "O", "Zn", "Zn", "Zn", "Zn", "Zn", "O", "O", "O", "O", "O", "Zn", "Zn", "Zn", "Zn", "Zn", "O", "O", "O", "O", "O", "Zn", "Zn", "Zn", "Zn", "Zn", "O", "O", "O", "O", "O", "Zn", "Zn", "Zn", "Zn", "Zn", "O", "O", "O", "O", "O", "Zn", "Zn", "Zn", "Zn", "Zn", "O", "O", "O", "O", "O", "Zn", "Zn", "Zn", "Zn", "Zn", "Zn", "O", "O", "Zn", "Zn", "O", "O", "O", "Zn", "Zn", "Zn", "O", "Zn", "O", "O", "O", "Zn", "Zn", "O", "Zr", "Zn", "O", "O", "O", "O", "O", "O", "Zr", "Zr", "Zr", "Ir", "Ir", "Ir", "Ir", "Ir", "Ir", "Zr", "Zr", "Zr", "Ir", "Ir", "Ir", "Ir", "Ir", "Ir", "Ir", "Ir", "Ir", "Zr", "Zr", "Zr", "Ir", "Ir", "Ir"], "cartesian_positions_angstrom": [[-0.443, 4.252, -14.694], [-3.126, 4.246, -14.667], [-0.46, 1.51, -14.614], [-3.102, 1.498, -14.578], [-5.819, -1.329, -14.501], [-5.815, 1.442, -14.502], [-7.037, 0.045, -12.594], [-1.754, 2.992, -12.569], [-7.593, 2.823, -12.581], [-3.859, 0.011, -12.462], [-4.63, 2.842, -12.39], [-1.703, -0.571, -12.211], [-6.467, 0.021, -10.623], [-1.633, 2.759, -10.515], [-7.908, 2.839, -10.507], [-3.447, 0.054, -10.42], [-6.116, 1.952, -10.185], [-4.927, -1.297, -10.138], [-3.486, 2.038, -10.137], [-1.621, 4.807, -10.088], [-8.075, -0.894, -9.955], [-6.415, 1.86, -8.186], [-4.895, -0.998, -8.17], [-3.273, 1.909, -8.158], [-1.613, 4.7, -8.124], [-8.097, -0.926, -8.018], [-3.28, 0.013, -7.605], [-8.049, 2.771, -7.533], [-1.654, 2.823, -7.514], [-6.448, 0.015, -7.512], [-4.864, 2.797, -7.424], [-6.468, 0.004, -5.53], [-3.247, 0.003, -5.588], [-4.858, 2.805, -5.477], [0.005, -0.009, -5.54], [-1.627, 2.809, -5.526], [0.0, 1.868, -4.926], [-4.846, -0.92, -4.904], [-6.489, 1.865, -4.895], [-1.631, 4.686, -4.926], [-3.228, 1.852, -4.907], [0.0, 1.87, -2.929], [-4.858, -0.935, -2.929], [-6.478, 1.87, -2.929], [-1.619, 4.675, -2.929], [-3.239, 1.87, -2.929], [-6.478, 0.0, -2.296], [-3.239, 0.0, -2.296], [-4.858, 2.805, -2.296], [0.0, 0.0, -2.296], [-1.619, 2.805, -2.296], [-6.478, 0.0, -0.316], [-3.239, 0.0, -0.316], [-4.858, 2.805, -0.316], [0.0, 0.0, -0.316], [-1.619, 2.805, -0.316], [0.0, 1.87, 0.316], [-4.858, -0.935, 0.316], [-6.478, 1.87, 0.316], [-1.619, 4.675, 0.316], [-3.239, 1.87, 0.316], [0.0, 1.87, 2.296], [-4.858, -0.935, 2.296], [-6.478, 1.87, 2.296], [-1.619, 4.675, 2.296], [-3.239, 1.87, 2.296], [-6.478, 0.0, 2.929], [-3.239, 0.0, 2.929], [-4.858, 2.805, 2.929], [0.0, 0.0, 2.929], [-1.619, 2.805, 2.929], [-6.456, -0.005, 4.898], [-3.257, 0.006, 4.909], [-4.859, 2.804, 4.909], [-0.001, 0.001, 4.899], [-1.627, 2.814, 4.914], [0.014, 1.879, 5.495], [-4.856, -0.948, 5.568], [-6.479, 1.862, 5.519], [-1.631, 4.698, 5.517], [-3.247, 1.869, 5.546], [-4.902, 2.754, 8.179], [-1.64, 4.74, 7.497], [-8.067, -0.901, 7.46], [-1.582, 2.849, 7.999], [0.011, 0.041, 8.089], [-3.231, 1.873, 7.533], [-6.508, 1.846, 7.486], [-4.85, -0.986, 7.553], [-3.273, 0.001, 8.184], [-6.459, 0.006, 8.185], [-6.514, 2.743, 10.988], [-1.537, 2.999, 9.993], [-3.088, 2.138, 10.54], [-8.145, -2.61, 10.045], [-6.439, -0.22, 10.107], [-3.236, 0.082, 10.188], [-0.065, 2.024, 10.824], [-1.579, 4.804, 10.712], [-4.93, 2.192, 10.075], [-4.976, 0.181, 11.446], [-7.457, 3.738, 14.205], [-0.989, 4.873, 12.577], [-0.593, 1.969, 12.759], [-3.64, -0.73, 12.848], [-5.994, -1.492, 12.34], [-3.498, 1.868, 12.493], [-6.193, 1.432, 12.557], [-4.609, 3.226, 13.583], [-2.19, 0.625, 13.594], [-7.875, 0.876, 13.668], [-6.148, 2.204, 15.774], [-0.827, 5.042, 15.804], [-0.868, 2.275, 15.852], [-3.494, 5.07, 15.856], [-3.47, 2.24, 15.868], [-6.118, -0.47, 15.793], [-2.141, 0.851, 17.9], [-7.531, 0.841, 17.83], [-4.867, 3.665, 17.834], [-2.153, 3.682, 17.793], [-7.539, 3.662, 17.733], [-4.834, 0.874, 17.789], [-0.783, 2.27, 19.814], [-6.192, 2.266, 19.814], [-3.502, 5.054, 19.816], [-3.503, 2.275, 19.816], [-0.781, 5.056, 19.81], [-6.191, -0.544, 19.821], [-2.154, 0.843, 21.732], [-7.516, 0.876, 21.852], [-4.861, 3.666, 21.838], [-2.144, 3.666, 21.831], [-7.527, 3.672, 21.814], [-4.866, 0.849, 21.845]]}}, {"contact_face": "(111)", "contact_strains_percent": [0.3, 0.3], "area_angstrom2": 27.3, "formula": "Ir14O27Zn25Zr9", "electron_barrier_eV": -2.2, "hole_barrier_eV": 4.7, "interface_energy_J_per_m2": -0.22, "rough_electron_barrier_at_the_opposite_face_eV": 2.21, "depth_of_the_deepest_atom_whose_bonding_differs_from_the_bulks_angstrom": 5.1, "k_mesh": [6, 6, 1], "largest_force_eV_per_angstrom": 0.098, "relaxation_settled": true, "thickest_mixed_layer_angstrom": 2.6, "contact_atoms": 23, "contact_atoms_over_3.6_angstrom_from_the_semiconductors": 8, "structure_from_the_learned_potential": {"lattice_angstrom": [[0.0, 5.61, 0.0], [-4.858, -2.805, 0.0], [-0.977, -0.282, 36.621]], "species": ["Ir", "Ir", "Ir", "Zr", "O", "Ir", "Zr", "Zr", "O", "O", "Zn", "Zn", "O", "O", "O", "Zn", "Zn", "Zn", "O", "O", "O", "Zn", "Zn", "Zn", "O", "O", "O", "Zn", "Zn", "Zn", "O", "O", "O", "Zn", "Zn", "Zn", "O", "O", "O", "Zn", "Zn", "Zn", "O", "O", "O", "Zn", "Zn", "Zn", "Zn", "Zn", "Zn", "O", "O", "O", "O", "Zn", "Zr", "O", "O", "Zr", "Ir", "Zr", "Zn", "Ir", "Ir", "Zr", "Ir", "Zr", "Ir", "Ir", "Ir", "Zr", "Ir", "Ir", "Ir"], "cartesian_positions_angstrom": [[-0.003, 3.008, -14.59], [-2.306, -1.337, -14.472], [-2.532, 1.487, -14.509], [0.01, 0.311, -14.451], [-0.01, 0.872, -12.317], [-4.869, 1.519, -12.244], [-1.612, 2.188, -12.109], [-3.27, -0.619, -12.071], [-2.186, 0.637, -10.788], [-2.669, 3.432, -10.788], [-1.226, 4.631, -9.956], [-3.637, 1.822, -9.96], [-1.59, 4.679, -8.092], [-3.27, 1.874, -8.095], [-4.857, -0.924, -8.16], [-1.583, 2.762, -7.543], [-3.276, -0.04, -7.54], [0.0, 0.103, -7.462], [-3.234, -0.001, -5.539], [-0.0, 0.002, -5.492], [-1.625, 2.804, -5.541], [-0.001, 1.884, -4.917], [-1.626, 4.666, -4.922], [-3.233, 1.862, -4.921], [0.0, 1.87, -2.929], [-1.619, 4.675, -2.929], [-3.239, 1.87, -2.929], [-3.239, 0.0, -2.296], [0.0, 0.0, -2.296], [-1.619, 2.805, -2.296], [-3.239, 0.0, -0.316], [0.0, 0.0, -0.316], [-1.619, 2.805, -0.316], [0.0, 1.87, 0.316], [-1.619, 4.675, 0.316], [-3.239, 1.87, 0.316], [0.0, 1.87, 2.296], [-1.619, 4.675, 2.296], [-3.239, 1.87, 2.296], [-3.239, 0.0, 2.929], [0.0, 0.0, 2.929], [-1.619, 2.805, 2.929], [-3.237, -0.025, 4.969], [-0.024, 0.009, 4.951], [-1.607, 2.821, 4.948], [-0.016, 1.869, 5.492], [-1.605, 4.664, 5.645], [-3.242, 1.877, 5.449], [-2.996, -0.121, 7.637], [-0.268, -0.182, 7.784], [-1.747, 3.122, 7.829], [-0.045, 1.944, 7.841], [-3.275, 1.832, 7.49], [-2.56, 3.787, 9.555], [-0.2, -0.246, 9.784], [-4.554, -0.995, 9.916], [-3.134, 2.167, 10.692], [-3.175, 0.151, 10.921], [-0.986, 2.647, 11.272], [-1.411, 4.697, 11.325], [-4.16, 2.707, 12.948], [-4.216, -0.136, 13.02], [-1.866, 1.492, 13.259], [-3.42, -1.571, 15.252], [-3.443, 1.245, 15.283], [-1.007, -0.214, 15.27], [-0.971, 2.643, 15.315], [-2.589, 2.682, 17.587], [-0.166, 1.25, 17.533], [-0.15, 4.07, 17.557], [-2.576, -0.136, 17.544], [-4.18, -0.2, 19.819], [-1.731, 4.081, 19.812], [-1.783, 1.261, 19.83], [-4.205, 2.656, 19.848]]}, "structure_relaxed_in_r2scan": {"lattice_angstrom": [[0.0, 5.61, 0.0], [-4.858, -2.805, 0.0], [-0.94, -0.295, 36.635]], "species": ["Ir", "Ir", "Ir", "Zr", "O", "Ir", "Zr", "Zr", "O", "O", "Zn", "Zn", "O", "O", "O", "Zn", "Zn", "Zn", "O", "O", "O", "Zn", "Zn", "Zn", "O", "O", "O", "Zn", "Zn", "Zn", "O", "O", "O", "Zn", "Zn", "Zn", "O", "O", "O", "Zn", "Zn", "Zn", "O", "O", "O", "Zn", "Zn", "Zn", "Zn", "Zn", "Zn", "O", "O", "O", "O", "Zn", "Zr", "O", "O", "Zr", "Ir", "Zr", "Zn", "Ir", "Ir", "Zr", "Ir", "Zr", "Ir", "Ir", "Ir", "Zr", "Ir", "Ir", "Ir"], "cartesian_positions_angstrom": [[-0.044, 3.011, -14.617], [-2.323, -1.314, -14.516], [-2.556, 1.495, -14.503], [-0.004, 0.301, -14.468], [0.002, 0.892, -12.356], [-4.834, 1.49, -12.226], [-1.599, 2.202, -12.127], [-3.251, -0.607, -12.118], [-2.168, 0.654, -10.817], [-2.68, 3.451, -10.817], [-1.215, 4.634, -9.972], [-3.621, 1.835, -9.958], [-1.591, 4.678, -8.098], [-3.257, 1.873, -8.084], [-4.854, -0.926, -8.118], [-1.58, 2.77, -7.538], [-3.267, -0.038, -7.538], [0.002, 0.086, -7.461], [-3.23, -0.0, -5.529], [0.001, 0.001, -5.483], [-1.624, 2.806, -5.528], [0.002, 1.885, -4.926], [-1.623, 4.668, -4.923], [-3.231, 1.863, -4.925], [0.0, 1.87, -2.929], [-1.619, 4.675, -2.929], [-3.239, 1.87, -2.929], [-3.239, 0.0, -2.296], [0.0, 0.0, -2.296], [-1.619, 2.805, -2.296], [-3.239, 0.0, -0.316], [0.0, 0.0, -0.316], [-1.619, 2.805, -0.316], [0.0, 1.87, 0.316], [-1.619, 4.675, 0.316], [-3.239, 1.87, 0.316], [0.0, 1.87, 2.296], [-1.619, 4.675, 2.296], [-3.239, 1.87, 2.296], [-3.239, 0.0, 2.929], [0.0, 0.0, 2.929], [-1.619, 2.805, 2.929], [-3.235, -0.028, 4.958], [-0.026, 0.017, 4.939], [-1.61, 2.83, 4.936], [-0.019, 1.878, 5.527], [-1.601, 4.669, 5.673], [-3.243, 1.878, 5.455], [-2.993, -0.098, 7.681], [-0.288, -0.186, 7.807], [-1.747, 3.091, 7.857], [-0.034, 1.948, 7.824], [-3.298, 1.851, 7.482], [-2.563, 3.835, 9.527], [-0.19, -0.255, 9.782], [-4.538, -0.983, 9.912], [-3.137, 2.188, 10.672], [-3.152, 0.19, 10.957], [-0.997, 2.644, 11.242], [-1.4, 4.702, 11.341], [-4.163, 2.714, 12.929], [-4.231, -0.13, 13.008], [-1.865, 1.526, 13.274], [-3.432, -1.585, 15.23], [-3.454, 1.24, 15.261], [-1.022, -0.241, 15.281], [-0.948, 2.62, 15.322], [-2.588, 2.658, 17.564], [-0.16, 1.238, 17.556], [-0.152, 4.064, 17.573], [-2.576, -0.15, 17.54], [-4.183, -0.184, 19.817], [-1.738, 4.071, 19.796], [-1.77, 1.248, 19.837], [-4.189, 2.661, 19.845]]}}], "notes_on_the_results": {"notes": ["in cells 1 and 2 one or more of the contact's atoms have at least four O neighbours, as in their oxide, which the mixed layer's thickness can miss; the barrier is that of this reacted interface", "in cell 1 the two interfaces together hold much more O than the semiconductor's formula gives, as the search could add and remove atoms; a real contact with less O to draw on could have another barrier", "at electron barriers under 0.37 eV the Fermi level is inside r²SCAN's own conduction band, whose electrons may hold the barrier up", "in all of its cells the two crystals have mixed, so the interface isn't abrupt: the barrier there is that of the mixed layer found, and not of the contact's own crystal and face, and the interface energy includes the heat of that reaction, as far as this thin cell and short search let it go", "the search could add or remove atoms at the chemical potentials given, as if from a reservoir, and the interface energy includes what that gained; had the two crystals been their only source, with pure elements left over, the same cells would give 2.13 J/m², or less if those elements reacted in turn"]}, "run_times": ["structure search with the learned potential PET-MAD, 2 runs (75 to 135 atoms): 489 to 546 s each on 16 vCPUs (AMD EPYC).", "r²SCAN relaxation in our DFT code, 2 runs (75 to 135 atoms): 205 to 411 s each on 16 vCPUs (Intel Xeon).", "r²SCAN single point in our DFT code (135 atoms): 1,140 s on 16 vCPUs (Intel Xeon).", "r²SCAN single point in our DFT code (75 atoms): 142 s on 16 vCPUs (Intel Xeon)."]}